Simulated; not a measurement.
{"formula": "AgNiGaF6", "space_group": "P-31c", "property": "refractive index and optical absorption", "method": {"name": "r²SCAN+U by independent particles, moved to HSE06's gap, without excitons, local fields, phonons or spin–orbit coupling", "program": "dft", "known_error": "We have no test on magnets, and in our tests on 54 other crystals with direct gaps over 1.2 eV, it missed the refractive index measured below the gap by 3% on average."}, "notes": ["In a magnet one shift for all transitions is crude, and those within an ion's own shell, which colour many such crystals, are missing.", "The onsets share the error of HSE06's gap. In our tests on 44 magnetic insulators of 3d metals, HSE06 missed the measured gap, mostly an edge of absorption, by 0.7 eV on average, and was usually too wide.", "The remaining notes are on the crystal's structure and ground state.", "In our tests on five chlorides and bromides, the gap in r²SCAN with a U was up to 1.5 eV too narrow. We have tested no fluoride, whose gap may be several eV too narrow.", "r²SCAN+U can choose the wrong magnetic order, or give one to a crystal that really has none."], "caution": "The crystal's structure or ground state is in some doubt; see the notes after the results.", "values": {"refractive_index_at_long_wavelengths": 1.51, "electronic_permittivity": 2.27, "refractive_index_at_589_nm": 1.52, "refractive_index_at_589_nm_by_polarisation": {"across c": 1.52, "along c": 1.51}, "birefringence_at_long_wavelengths": 0.013, "birefringence_at_589_nm": 0.013, "abbe_number": 65, "onset_of_direct_absorption_at_1_per_μm_eV": 5.09, "onset_above_band_gap_eV": 0.77, "onset_of_direct_absorption_at_10_per_μm_eV": 5.46, "direct_absorption_at_589_nm_per_μm": 0, "efficiency_of_an_ideal_solar_cell_0.5_μm_thick_by_direct_absorption_percent": 0.0}, "structure": {"cell": {"a": 5.203, "c": 10.364}, "sites": [["Ag", "2b", 0, 0, 0], ["Ni", "2c", "1/3", "2/3", 0.25], ["Ga", "2d", "2/3", "1/3", 0.25], ["F", "12i", 0.0159, 0.3779, 0.6484]], "relaxed_in": "r²SCAN+U (U = 2.4 eV on Ni)", "starting_structure": "a calculated one from the Alexandria database"}, "ground_state": {"method": "r²SCAN+U", "program": "dft", "energy_above_hull_meV_per_atom": 24, "magnetic_order": "ferromagnetic", "kind_of_order_is_decided_in_this_method": false}, "notes_on_the_results": {"notes": ["Every transition is moved up by 1.58 eV, which makes the least direct gap 4.32 eV, as in HSE06. That is also its band gap.", "The transition across r²SCAN+U's least direct gap, at Γ, is forbidden or nearly so: its Kane energy 2|p|²/m is under 0.01 eV. No transition at that point up to 3.0 eV higher has a mean Kane energy of 1 eV.", "Direct absorption that is under 1 per μm, but can still matter in a thick piece, begins at the least direct gap of 4.32 eV.", "Some polarisation reaches 1 per μm at 5.03 eV, and at 5.12 eV all of them do, a spread of 0.09 eV. By axis, it is first reached at 5.12 eV across c and 5.03 eV along c.", "Up to 11 eV, the mean ε₂, smoothed, has peaks of 0.45 at 5.5 eV, 1.6 at 9.8 eV and 1.5 at 10.4 eV.", "The remaining notes are on the crystal's structure and ground state.", "The magnetic order is undecided, since the lowest states are too close to rank with confidence."]}, "run_times": {"this_property": ["HSE06 single point with band energies (18 atoms, 32 k-points, bands at 2 k-points, spin-polarised): 56 s on 16 vCPUs (AMD EPYC).", "r²SCAN+U single point with independent-particle optics, 2 runs (18 atoms, 196 k-points, spin-polarised): 31 s (1 k-point for the optics, 39 empty bands) and 6.9 min (63 empty bands) on 16 vCPUs (AMD EPYC).", "Together these used 2.2 vCPU-hours."]}}